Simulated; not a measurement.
{"formula": "C18H18N4NiO6", "space_group": "P-1", "property": "band gap and magnetic moments under pressure", "method": {"name": "r²SCAN+rVV10, from cells of slightly less and more volume with the shape and atoms relaxed, at 0 K", "program": "dft", "known_error": "In our tests of r²SCAN on nine mostly stiff crystals without moments, the gap's dE/d ln V was on average 1.0 eV from the measured one and its dE/dP 7 meV per GPa, though a soft crystal's error per GPa can be many times that, and those tests say nothing of a magnet's slopes."}, "notes": ["Its molecules, chains or layers are only weakly bound to one another, so the modulus, and any slope per GPa, is rough.", "The remaining notes are on the crystal's structure and ground state.", "Without a U, the gap in r²SCAN+rVV10 of a compound with moments on an open d shell can be several times too narrow.", "r²SCAN+rVV10 can choose the wrong magnetic order, or give one to a crystal that really has none."], "caution": "The crystal's structure or ground state is in some doubt; see the notes after the results.", "structure": {"cell": {"a": 6.868, "b": 8.457, "c": 8.707, "alpha": 99.91, "beta": 113.73, "gamma": 102.8}, "sites": [["N", "2i", 0.1334, 0.9864, 0.2519], ["N", "2i", 0.2656, 0.0645, 0.5415], ["H", "2i", 0.073, 0.6462, 0.0803], ["H", "2i", 0.1658, 0.4438, 0.2519], ["H", "2i", 0.1799, 0.2352, 0.3903], ["H", "2i", 0.2805, 0.9808, 0.909], ["H", "2i", 0.3188, 0.8468, 0.0108], ["H", "2i", 0.3172, 0.5332, 0.575], ["H", "2i", 0.316, 0.1362, 0.6664], ["H", "2i", 0.3782, 0.8254, 0.7348], ["H", "2i", 0.4148, 0.5433, 0.1349], ["Ni", "1a", 0, 0, 0], ["C", "2i", 0.138, 0.6844, 0.2215], ["C", "2i", 0.1703, 0.8488, 0.3116], ["C", "2i", 0.1902, 0.5725, 0.3191], ["C", "2i", 0.1917, 0.1106, 0.3928], ["C", "2i", 0.2544, 0.8971, 0.4952], ["C", "2i", 0.2755, 0.6231, 0.5022], ["C", "2i", 0.31, 0.7864, 0.5937], ["C", "2i", 0.3517, 0.279, 1.0026], ["C", "2i", 0.445, 0.4649, 0.04], ["O", "2i", 0.2004, 0.8805, 0.9299], ["O", "2i", 0.2338, 0.2324, 0.0764], ["O", "2i", 0.3928, 0.1788, 0.9015]], "relaxed_in": "r²SCAN+rVV10", "starting_structure": "a measured one from the Crystallography Open Database"}, "values": {"gap_slope_with_pressure_meV_per_GPa": -166, "gap_slope_with_log_volume_eV": 3.34, "least_direct_gap_slope_with_log_volume_eV": 2.97, "log_moment_slope_with_log_volume": null, "hydrostatic_bulk_modulus_GPa": 20.2}, "ground_state": {"method": "r²SCAN+rVV10", "program": "dft", "energy_above_hull_meV_per_atom": 156, "band_gap_eV": 2.14, "magnetic_order": "ferromagnetic", "kind_of_order_is_decided_in_this_method": false}, "notes_on_the_results": {"notes": ["With 2% less and more volume (steps of 0.02 in ln V), and the shape and atoms relaxed, in the same magnetic order, the pressure changes by +0.43 and −0.38 GPa, which is a bulk modulus of 20.2 GPa. Each 1% of volume changes a by 0.57%, b by 0.24% and c by −0.11%, and the angles too.", "The r²SCAN+rVV10 gap changes by −66 meV when squeezed and by +67 meV when stretched, so dE/d ln V is 3.34 eV and dE/dP is −165.6 meV per GPa.", "The least direct gap changes by −59 meV when squeezed and by +60 meV when stretched, so its dE/d ln V is 2.97 eV and its dE/dP is −147.3 meV per GPa.", "The moments are too weak for a slope, at 0.046 μB per atom. From the squeezed cell to the stretched one, the integral of the spin density's size is 0.046, 0.046 and 0.046 μB per atom.", "The remaining notes are on the crystal's structure and ground state.", "The magnetic order is undecided, since the lowest states are too close to rank with confidence.", "The gap depends on the order: in r²SCAN+rVV10 and on the same k-points, another state, with opposed spins and no net moment, has a gap that is 0.09 eV wider."]}, "run_times": {"this_property": ["r²SCAN+rVV10 relaxation in a fixed cell, 9 runs (47 atoms, 100 k-points, spin-polarised): from 65 s (1 step) to 4.0 min (8 steps) on 16 vCPUs (Intel Xeon), summing to 24 min.", "r²SCAN+rVV10 single point with band energies, 3 runs (47 atoms, 100 k-points, bands at 49 k-points, spin-polarised): 65 to 98 s each on 16 vCPUs (Intel Xeon), summing to 4.0 min.", "Together these used 7.4 vCPU-hours."]}}